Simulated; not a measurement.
{"formula": "Ag", "space_group": "P6_3/mmc", "property": "barrier to an atom's migration", "of": {"atom": "Ag", "mechanism": "interstitial", "path": "the easiest"}, "method": {"name": "r²SCAN in a supercell, on paths from nudged elastic bands in the learned potential PET-MAD", "program": "The DFT code, with UPET 0.3.1 and ASE 3.30 for the paths", "known_error": "For self-interstitials in our tests, plain r²SCAN was within 0.06 eV of the measured barrier in four pure metals, and 0.8 eV above it in platinum."}, "notes": ["The barrier is the least energy, above the lowest form of one isolated interstitial, at which the hops that were found join into an endless path. The energy to make the interstitial, its binding to other defects, and zero-point motion are left out.", "The supercell has 48 atoms and repeats every 9.5 Å, with the crystal's lattice held. The interstitial is neutral, since the crystal is a metal.", "The search follows a limited number of forms and hops, and can miss a lower path.", "Fixed settings of the search for hops, unless a run says otherwise: BFGS relaxes the defect's forms to 0.015 eV/Å or for 150 steps, whichever comes first. Each hop is first relaxed halfway along, in up to 5 of the roomiest ways past the atoms in between. Only hops that may bear on a barrier, and a few more, get a band, by one of those ways. Another way gets one only if its middle lies below that band's top, so a lower way can be missed. A band starts with 5 to 9 images between its ends, and has springs of 1 eV/Å² and the improved tangent. FIRE moves it to 0.3 eV/Å or for 25 steps, and then, with its top image climbing and looser limits for the others, to 0.04 eV/Å or for 80 steps. A band that passes a resting place is split there. A top image that hasn't settled is then moved on its own, by BFGS. A hop is given up if its ends relax to other places, if over 0.12 eV/Å is left on its top image, or if an atom jumps over 2.2 Å between images. In a larger cell BFGS relaxes each form and saddle to 0.01 eV/Å or for 110 steps, with a saddle kept from moving along its unstable mode, or along its band if none is found. It counts as lost there if its fastest atom's distance to one of its 4 nearest neighbours changes by over 0.3 Å. Any band still running 120 minutes into the search is stopped, and so is any relaxation at 180 minutes.", "Fixed settings of the denser bands in PET-MAD: up to 12 hops that still have no saddle, and may decide the easiest path or the barrier that was asked for, get such bands from two starts, and keep the lower. Those have 7 to 35 images between their ends, whatever number the run has set, and springs of 5 eV/Å². FIRE moves them whole for up to 250 steps, and only then do their top images climb, by BFGS. They are given up 220 minutes into the search, and in this potential the search's other two limits on time are 180 minutes longer than usual.", "Fixed settings of DFT's correction of a hop: it takes up to 10 quasi-Newton steps, which start from the potential's force constants and move no atom over 0.2 Å. They end once the next is predicted to change the energy by under 0.02 eV, or 0.06 after the last that is allowed, and that change is added. A saddle whose first forces reach 0.15 eV/Å (rms) is also tested by a step off it, if any step is left."], "caution": "Some of these results are doubtful; see the notes after them.", "structure": {"cell": {"a": 2.898, "c": 4.764}, "sites": [["Ag", "2c", "1/3", "2/3", 0.25]], "relaxed_in": "r²SCAN", "starting_structure": "a measured one from the Crystallography Open Database"}, "values": {"barrier_eV": 0.05, "path_crosses_the_crystal": "in all three directions", "hops_calculated_in_DFT": [{"between": "two like forms of the interstitial", "atoms_move_by_Å": [1.49, 1.42, 1.31, 1.1, 1.03], "saddle_above_the_lowest_form_eV": 0.05}, {"between": "two like forms of the interstitial", "atoms_move_by_Å": [1.1, 1.03, 0.97, 0.93], "saddle_above_the_lowest_form_eV": 0.05}], "neighbours_of_the_atom_that_moves_farthest": {"at_the_limiting_saddle": "7 Ag at 2.50 to 2.82 Å", "nearest_other_atom_there": "Ag at 3.07 Å", "nearest_Ag_when_it_is_on_its_lattice_site": "12 at 2.90 Å"}, "by_the_learned_potential_alone": {"barrier_without_size_correction_eV": 0.08, "energies_along_the_limiting_hop_without_size_correction_eV": [0.0, 0.03, 0.06, 0.08, 0.06, 0.03, 0.0], "limiting_hop_bows_by_Å": 0.0}}, "ground_state": {"method": "r²SCAN", "program": "dft", "energy_above_hull_meV_per_atom": 4, "magnetic_order": "none"}, "notes_on_the_results": {"notes": ["The potential's own figures, the hops' lengths and the neighbours at the saddle come from structures that the learned potential PET-MAD relaxed and DFT didn't. The potential was trained on r²SCAN.", "As the potential relaxes it in this supercell, without DFT, the interstitial is spread out, with 3 Ag atoms off their sites in place of 2, whose sites span 2.91 Å.", "For the lowest interstitial, the limiting saddle and the other saddle, DFT's energy is that of a structure which the potential relaxed and DFT didn't, since DFT's forces on it were already small.", "The barrier isn't corrected for the strain between the defect and its periodic copies, which is often worth 0.1 eV. The potential's correction, from a cell of 288 atoms (17.4 Å), wasn't applied, since it would cancel over half of the barrier: it is −0.05 eV.", "On the potential's interstitial and saddle, r²SCAN found forces of 0.02 eV/Å (rms), for which the change from relaxing, under 0.02 eV, was only estimated.", "Of 6 candidate hops, the potential has a finished band for 4. Those with no finished band include one in which 4 atoms move, by 1.76, 1.68, 1.10 and 1.03 Å, whose roughly relaxed middle lies at 0.46 eV.", "The saddle that limits the potential's easiest path in the larger cell lies there at 0.03 eV, against 0.09 eV in the supercell, so the cell's size may matter more than usual.", "In the supercell the potential has 0.09 eV for the saddle that limits its own easiest path, and on the same structures, with no atom moved, a second potential, PET-OMat, has 0.08 eV.", "The remaining notes are on the crystal's structure and ground state.", "r²SCAN puts another form of this element lower, and its energy above the hull is measured from that."]}, "run_times": {"this_property": ["The learned potential PET-MAD, relaxations and nudged elastic bands for an interstitial's hops, then single points of the smaller cell in PET-OMat (49 atoms, at least 4 paths, minima and saddles relaxed again with 289 atoms): 5.9 min on 16 vCPUs (AMD EPYC).", "The learned potential PET-MAD, finite-difference Hessian to precondition DFT's steps, 3 runs (49 atoms): 26 to 28 s each on 4 vCPUs (Intel Xeon), summing to 81 s.", "r²SCAN single point, 3 runs (49 atoms, 80 k-points): 84 s to 2.0 min each on 16 vCPUs (AMD EPYC), summing to 4.9 min.", "Together these used 3.0 vCPU-hours."]}}